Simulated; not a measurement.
{"formula": "Cu2HgSiTe2Se2", "space_group": "Fmm2", "property": "relaxed structure and formation energy", "method": {"name": "r²SCAN+rVV10", "program": "dft", "known_error": "On compounds with a large volume per atom in our tests, it missed measured formation enthalpies by 0.06 eV per atom and volumes by 1.7% on average. Its competing phases and elements may have used any of our builds. Put on one zero, their energies agreed within 0.13 meV per atom in nine of ten, but about one magnetic run in fifty ended in another state."}, "notes": ["A learned potential took the relaxation's first steps, and DFT finished it. No distortion of lower symmetry was looked for, except any that an order of spins or orbitals brings, so the crystal may be unstable against one.", "The hull is built from a list of measured and predicted phases of these elements, in the same method. Most of those were relaxed by a learned potential and then loosely by DFT, which in a few left the potential's cell as it was.", "In our tests the cohesive energies of 22 transition metals missed by 0.4 eV per atom on average, and a compound carries its elements' errors in proportion.", "Our list of phases has no other structure of this formula, so none was compared.", "r²SCAN+rVV10 puts Cu's and Ag's filled d levels too high, so such a compound's gap is typically 0.6 to 1.1 eV too narrow, and can close.", "With spin–orbit coupling a gap in r²SCAN+rVV10 is usually too narrow, so it needn't be nearer the real one than the gap without."], "caution": "Some of these results are doubtful; see the notes after them.", "values": {"formation_energy_eV_per_atom": -0.218, "energy_above_hull_meV_per_atom": 37, "cohesive_energy_eV_per_atom": 3.25, "band_gap_eV": 0.12, "gap_is_direct": false, "least_direct_gap_eV": 0.28, "density_g_per_cm3": 6.42, "volume_Å3_per_atom": 24.86, "magnetic_order": "none", "formation_energy_with_spin_orbit_eV_per_atom": -0.217, "band_gap_with_spin_orbit_eV": 0.0, "states_at_fermi_level_with_spin_orbit_per_eV_per_atom": 0.006, "dimensions_of_bonding": 3, "is_polar": true, "nearest_neighbours_Å": {"Si–Se": 2.31, "Cu–Se": 2.42, "Si–Te": 2.52, "Hg–Te": 2.76}, "neighbours": {"Cu": "2 Se at 2.42 Å and 2 Te at 2.54 Å [CuSe₂Te₂ tetrahedron, angles 105 to 122°]", "Hg": "2 Te at 2.76 Å and 2 Se at 2.78 Å [HgTe₂Se₂ tetrahedron, angles 107 to 114°]", "Si": "2 Se at 2.31 Å and 2 Te at 2.52 Å [SiSe₂Te₂ tetrahedron, angles 98 to 113°]", "Te": "1 Si at 2.52 Å, 2 Cu at 2.54 Å and 1 Hg at 2.76 Å", "Se": "1 Si at 2.31 Å, 2 Cu at 2.42 Å and 1 Hg at 2.78 Å"}, "shortest_distances_of_other_pairs_Å": {"Cu–Si": 3.91}, "lowest_mixture_of_other_formulas": [{"formula": "SiSe2", "space_group": "P2_1/c", "share_of_atoms": 0.345, "formation_energy_eV_per_atom": -0.504, "structure_is_by_analogy": true}, {"formula": "Cu7Te4", "space_group": "P-3m1", "share_of_atoms": 0.344, "formation_energy_eV_per_atom": -0.071, "structure_is_from": "OQMD"}, {"formula": "HgTe", "space_group": "F-43m", "share_of_atoms": 0.25, "formation_energy_eV_per_atom": -0.161, "structure_is_from": "the Materials Project"}, {"formula": "Cu5Si2Se7", "space_group": "C2", "share_of_atoms": 0.04, "formation_energy_eV_per_atom": -0.354, "structure_is_by_analogy": true}, {"formula": "Cu4Si", "space_group": "P2_13", "share_of_atoms": 0.021, "formation_energy_eV_per_atom": -0.088, "structure_is_from": "our own calculations"}], "energy_above_that_mixture_meV_per_atom": 37}, "structure": {"cell": {"a": 8.385, "b": 8.45, "c": 11.228}, "sites": [["Cu", "8b", 0.25, 0.25, 0], ["Hg", "4a", 0, 0, 0.2388], ["Si", "4a", 0, 0, 0.7257], ["Te", "8c", 0, 0.2257, 0.873], ["Se", "8d", 0.2225, 0, 0.6039]], "relaxed_in": "r²SCAN+rVV10", "before_relaxation": {"source": "a calculated one from the Open Quantum Materials Database", "space_group": "Fmm2", "cell": {"a": 8.51, "b": 8.521, "c": 11.426}, "sites": [["Cu", "8b", 0.25, 0.25, 0], ["Hg", "4a", 0, 0, 0.2377], ["Si", "4a", 0, 0, 0.7282], ["Te", "8c", 0, 0.226, 0.8752], ["Se", "8d", 0.2217, 0, 0.6057]]}}, "notes_on_the_results": {"notes": ["The values with spin–orbit coupling rest on a further run, with no atom moved. All the others leave it out. The states at the Fermi level that it has with the coupling are averaged over about 0.1 eV, and the mesh of k-points doesn't resolve so few.", "With a gap as narrow as this crystal's, r²SCAN+rVV10 can put the wrong valley lowest, as it does in Ge.", "Through its 2 Te and 2 Se, Cu shares corners with 4 Cu (Cu–Te/Se–Cu 111 to 121°), 4 Hg and 4 Si. Through its 2 Te and 2 Se, Hg shares corners with 8 Cu and 4 Si. Through its 2 Te and 2 Se, Si shares corners with 8 Cu and 4 Hg.", "The formation energy is relative to fcc Cu, solid Hg, diamond Si, trigonal Te and trigonal Se.", "The SiSe₂ in the mixture lies 15 meV per atom below a measured form, which is in space group Ibam (COD 2107125).", "No moments survive from a start with parallel spins.", "The band gap is indirect, from Γ to the zone-boundary point k = (1, 0, 0). The least direct gap lies at Γ. Here k is in the reciprocal axes of the conventional cell.", "With spin–orbit coupling any gap is at most 0.05 eV."]}, "run_times": {"relaxation_and_ground_state": ["The learned potential PET-MAD, first guess at the structure, which DFT may not use (8 atoms): 11 s on 4 vCPUs (AMD EPYC).", "r²SCAN+rVV10 single point, 6 runs (8 atoms): from 8 s (75 k-points) to 22 s (200 k-points) on 4 vCPUs (AMD EPYC), summing to 90 s.", "r²SCAN+rVV10 relaxation (8 atoms, 96 k-points, 6 steps): 12 s on 16 vCPUs (AMD EPYC).", "r²SCAN+rVV10 single point with band energies (8 atoms, 128 k-points, bands at 110 k-points): 10 s on 16 vCPUs (AMD EPYC).", "r²SCAN+rVV10 single point with band energies (8 atoms, 128 k-points, bands at 8 k-points): 12 s on 4 vCPUs (AMD EPYC).", "r²SCAN+rVV10+SOC single point with band energies (8 atoms, 75 k-points, bands at 8 k-points): 13 s on 16 vCPUs (AMD EPYC).", "r²SCAN+rVV10+SOC single point with density of states (8 atoms, 5×5×5 k-mesh, 10×10×10 k-mesh for the density of states): 1.8 min on 16 vCPUs (AMD EPYC).", "Together these used 46 vCPU-minutes."]}}